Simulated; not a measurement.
{"formula": "Sc5Mo", "space_group": "Cm", "property": "magnetic ground state among collinear orders", "method": {"name": "r²SCAN", "program": "dft", "known_error": "On metals with no moment on V to Ni or in an f shell in our tests, it told rightly whether a magnet has a net moment or is an antiferromagnet in 4 of 7, gave moments to 7 of 18 that have no magnetic order, and made weak magnets' moments several times too large. Its competing phases and elements may have used any of our builds. Put on one zero, their energies agreed within 0.13 meV per atom in nine of ten, but about one magnetic run in fifty ended in another state."}, "notes": ["The moments are spins alone, and a site's is that within a sphere whose radius is about 0.4 of its atom's shortest bond.", "A label such as Sc1 counts that element's sites, in the structure's order."], "caution": "Some of these results are doubtful; see the notes after them.", "values": {"magnetic_order": "antiferromagnetic", "kind_of_order_is_decided_in_this_method": false, "net_moment_μB_per_formula_unit": 0.0, "site_moments_μB": {"Sc1": [0.08, -0.08], "Sc2": [0.09, -0.09], "Sc3": [0.22, -0.22], "Sc4": [0.14, -0.14], "Sc5": [0.23, -0.23], "Mo": [0.06, -0.06]}, "list_of_orders": [{"order": "spins opposed in none of the Sc3–Sc5 pairs at 3.21 Å, all at 5.10 Å and all at 5.35 Å", "energy_meV_per_magnetic_atom": -2.1}, {"order": "the ground state's order (spins opposed in none of the Sc3–Sc5 pairs at 3.21 Å, none at 5.10 Å and all at 5.35 Å)", "energy_meV_per_magnetic_atom": -1.8}, {"order": "parallel spins", "energy_meV_per_magnetic_atom": 0}, {"order": "spins opposed in none of the Sc3–Sc5 pairs at 3.21 Å, all at 5.10 Å and none at 5.35 Å", "energy_meV_per_magnetic_atom": 0.8}]}, "structure": {"cell": {"a": 11.313, "b": 3.55, "c": 7.202, "beta": 108.33}, "sites": [["Sc", "2a", 0, 0, 0], ["Sc", "2a", -0.0051, 0, 0.579], ["Sc", "2a", 0.2809, 0, 0.7263], ["Sc", "2a", 0.3288, 0, 0.1768], ["Sc", "2a", 0.6549, 0, 0.3423], ["Mo", "2a", 0.6598, 0, 0.924]], "relaxed_in": "r²SCAN", "starting_structure": "a calculated one from the Alexandria database"}, "ground_state": {"method": "r²SCAN", "program": "dft", "energy_above_hull_meV_per_atom": 116}, "notes_on_the_results": {"notes": ["By their coarse meshes of k-points, the list's energies can be several meV off.", "The magnetic order is undecided, since the lowest states are too close to rank with confidence. One of them has a net moment of 1.0 μB per formula unit, and the values are for another. Spins are parallel out to 3.12 Å, and opposed in all of the Sc4–Sc5 pairs at 3.15 Å and in none of the Sc3–Sc5 pairs at 3.22 Å. DFT often gives a metal weak moments that the real one lacks, so this one's may not be real.", "This is the lowest state found from 12 collinear starts. The list's distances and energies, per magnetic atom, are from rougher runs with fewer k-points, on the structure relaxed from parallel spins. With the two compared states relaxed and with the full k-points, this state lies 3.0 meV per magnetic atom below parallel spins. The order that is lowest in the list has no final run to set against this one, so the pattern of the opposed spins is in doubt. The list leaves out further states, from +4.8 up. The atoms that count as magnetic here are 3/5 of the Sc."]}}